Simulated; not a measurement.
{"formula": "TlPaCl5", "space_group": "C2/c", "property": "magnetic ordering temperature, exchange couplings and magnons", "method": {"name": "r²SCAN+rVV10 fit to collinear orders' energies, with a classical Monte Carlo", "program": "The DFT code and UppASD 6.0.2", "known_error": "Our tests had too few crystals with such spins to give its error."}, "notes": ["These values belong to the calculated collinear order, which may well not be the real one, and another order would have others.", "The couplings are from the energies of collinear orders, with the relaxed crystal held. 14 runs were made, in cells of up to 28 atoms. The k-meshes have 12 to 24 points.", "The Curie–Weiss temperature is much rougher than an ordering temperature, and can have the wrong sign where couplings compete.", "With the same couplings, quantum spins S would have mean-field and Curie–Weiss temperatures (S + 1)/S times as large as these classical ones.", "The remaining notes are on the crystal's structure and ground state.", "Few compounds of Pa have been made, so a missing competing phase is likelier than usual.", "A partly filled 5f shell has several states in r²SCAN, and a calculation can end in one that is up to 0.1 eV per atom above the lowest, with another gap and another ranking of the magnetic orders.", "r²SCAN puts the filled 5f levels of protactinium too high and the empty ones too low, so the real gap may be much wider than r²SCAN's, as it was by 1.5 to 2 eV in our tests of three dioxides.", "With spin–orbit coupling a gap in r²SCAN+rVV10 is usually too narrow, so it needn't be nearer the real one than the gap without.", "r²SCAN+rVV10 can choose the wrong magnetic order, or give one to a crystal that really has none."], "caution": "The crystal's structure or ground state is in some doubt; see the notes after the results.", "structure": {"cell": {"a": 11.471, "b": 7.34, "c": 11.065, "beta": 114.12}, "sites": [["Tl", "4e", 0, 0.5026, 0.25], ["Pa", "4a", 0, 0, 0], ["Cl", "4e", 0, 0.0391, 0.25], ["Cl", "8f", 0.1167, 0.3141, 1.0368], ["Cl", "8f", 0.2118, 0.1728, 0.6241]], "relaxed_in": "r²SCAN+rVV10", "starting_structure": "a calculated one from the Alexandria database"}, "values": {"neel_temperature_K": null}, "ground_state": {"method": "r²SCAN+rVV10", "program": "dft", "energy_above_hull_meV_per_atom": 59, "magnetic_order": "antiferromagnetic", "kind_of_order_is_decided_in_this_method": false}, "notes_on_the_results": {"notes": ["Because of the f moments of Pa, none of the figures below is given as a value.", "They are fitted to E = −Σ J e·e over pairs of unit vectors, so a positive J favours parallel spins. There are 6 couplings, out to 9.2 Å, which take in those of longer bonds. Of the couplings, 2 are too small to tell from none, and taken as none. The fit misses the energies by 0.00 meV per spin, where those energies span 0.56 meV per spin. The spins are Pa 1.0 μB, by the orders' net moments. Spin–orbit coupling is left out, and the functional describes the f moments of Pa badly, so what follows may be far from the truth.", "The chief couplings in meV, each with the first atom's number of such neighbours and how their spins lie: Pa–Pa −0.21 (2 at 5.53 Å, opposed), +0.06 (2 at 6.81 Å, parallel), +0.02 (4 at 7.14 Å, opposed), 0.00 (4 at 9.19 Å, opposed).", "All of one atom's couplings add up to: Pa +0.49 meV. In such a sum each counts as positive where it favours this order. In the model, parallel spins lie 0.36 meV per spin above this order, with the structure held.", "In the model this order is stable against every small turn, so no spiral, canting or other order lies lower.", "In a classical Monte Carlo (UppASD) it orders at 0.88 K, against 1.9 K in mean field. The Curie–Weiss temperature is −0.91 K for these classical spins.", "Magnons, by UppASD's linear spin-wave theory without anisotropy: their band is 1.2 meV wide, and long waves travel at 0.68 km/s in the fastest direction and 0.20 in the slowest.", "The remaining notes are on the crystal's structure and ground state.", "The crystal's relaxation moved far from the starting structure.", "The ground state's moments on protactinium are the spins alone, without the orbital moments that spin–orbit coupling brings. The real moments on protactinium, and their order, may be quite different, or they may vanish.", "The magnetic order is undecided, since the lowest states are too close to rank with confidence.", "The gap depends on the order: in r²SCAN+rVV10 and on the same k-points, another state, with a net moment of 1.0 μB per formula unit, has a gap that is 0.13 eV narrower."]}, "run_times": {"this_property": ["r²SCAN+rVV10 single point, 13 runs (spin-polarised): from 15 s to 30 s (both of those: 28 atoms, 12 k-points) on 16 vCPUs (Intel Xeon), summing to 4.6 min.", "r²SCAN+rVV10 single point (14 atoms, 24 k-points, spin-polarised): 29 s on 4 vCPUs (Intel Xeon).", "UppASD, classical Heisenberg Monte Carlo temperature scan with the model's ground state and spin waves (2 spins and 12 couplings per cell, supercells of some thousands of spins): 17 s on 16 vCPUs (AMD EPYC).", "Together these used 80 vCPU-minutes."]}}